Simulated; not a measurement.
{"formula": "C2H14N2O6P2", "space_group": "P2_1/c", "property": "electric field gradients and quadrupole couplings", "method": {"name": "r²SCAN+rVV10", "program": "dft", "known_error": "In our tests on 74 crystals, 83 quadrupole couplings of various elements lay typically 10% from the measured ones, and within 25% four times in five, though small ones can be far off."}, "notes": ["The gradients are for atoms at rest. Vzz is the tensor's principal value of largest size. A coupling is the size of eQVzz/h, for the isotope's tabulated quadrupole moment Q (Stone, IAEA, INDC(NDS)-0833, 2021). A site's number counts its element's sites in the structure's order.", "Our tests had no ²H, and no ¹⁴N in a molecule. Where water or a CH₃, NH₃ or NH₄ group turns, a measured coupling is an average, and can be far smaller.", "The remaining notes are on the crystal's structure and ground state.", "In a crystal of molecules, the gap in r²SCAN+rVV10 was typically 35 to 45% narrower than by G₀W₀ in our tests."], "caution": "Some of these results are doubtful; see the notes after them.", "structure": {"cell": {"a": 4.62, "b": 15.582, "c": 6.37, "beta": 102.94}, "sites": [["C", "4e", 0.0344, 0.0254, 0.1043], ["H", "4e", 0.0597, 0.1536, 0.1954], ["H", "4e", 0.1253, 0.5106, 0.2979], ["H", "4e", 0.1675, 0.134, 0.9614], ["H", "4e", 0.1991, 0.6323, 0.533], ["H", "4e", 0.2575, 0.0116, 0.198], ["H", "4e", 0.1895, 0.6476, 0.0272], ["H", "4e", 0.4416, 0.7547, 0.8627], ["P", "4e", 0.4164, 0.1746, 0.5997], ["O", "4e", 0.1059, 0.1888, 0.4647], ["O", "4e", 0.3995, 0.6248, 0.0426], ["O", "4e", 0.4375, 0.1307, 0.8137], ["N", "4e", 0.0149, 0.1183, 0.0537]], "relaxed_in": "r²SCAN+rVV10", "starting_structure": "a measured one from the Crystallography Open Database"}, "values": {"sites": {"C": {"Vzz_1e21_V_per_m2": 3.38, "asymmetry": 0.4}, "H1": {"Vzz_1e21_V_per_m2": 2.5, "asymmetry": 0.02, "isotope": "2H", "quadrupole_coupling_size_MHz": 0.173, "highest_NQR_line_MHz": 0.13}, "H2": {"Vzz_1e21_V_per_m2": 2.63, "asymmetry": 0.06, "isotope": "2H", "quadrupole_coupling_size_MHz": 0.182, "highest_NQR_line_MHz": 0.139}, "H3": {"Vzz_1e21_V_per_m2": 2.34, "asymmetry": 0.02, "isotope": "2H", "quadrupole_coupling_size_MHz": 0.162, "highest_NQR_line_MHz": 0.122}, "H4": {"Vzz_1e21_V_per_m2": 2.37, "asymmetry": 0.02, "isotope": "2H", "quadrupole_coupling_size_MHz": 0.164, "highest_NQR_line_MHz": 0.124}, "H5": {"Vzz_1e21_V_per_m2": 2.63, "asymmetry": 0.06, "isotope": "2H", "quadrupole_coupling_size_MHz": 0.182, "highest_NQR_line_MHz": 0.139}, "H6": {"Vzz_1e21_V_per_m2": 2.25, "asymmetry": 0.13, "isotope": "2H", "quadrupole_coupling_size_MHz": 0.156, "highest_NQR_line_MHz": 0.122}, "H7": {"Vzz_1e21_V_per_m2": 1.69, "asymmetry": 0.03, "isotope": "2H", "quadrupole_coupling_size_MHz": 0.117, "highest_NQR_line_MHz": 0.089}, "P": {"Vzz_1e21_V_per_m2": 3.51, "asymmetry": 0.13}, "O1": {"Vzz_1e21_V_per_m2": 7.84, "asymmetry": 0.1, "isotope": "17O", "quadrupole_coupling_size_MHz": 4.85, "highest_NQR_line_MHz": 1.45}, "O2": {"Vzz_1e21_V_per_m2": 10.7, "asymmetry": 0.85, "isotope": "17O", "quadrupole_coupling_size_MHz": 6.65, "highest_NQR_line_MHz": 1.8}, "O3": {"Vzz_1e21_V_per_m2": 7.2, "asymmetry": 0.23, "isotope": "17O", "quadrupole_coupling_size_MHz": 4.46, "highest_NQR_line_MHz": 1.32}, "N": {"Vzz_1e21_V_per_m2": 2.88, "asymmetry": 0.1, "Vzz_axis": "towards a neighbouring C", "isotope": "14N", "quadrupole_coupling_size_MHz": 1.43, "highest_NQR_line_MHz": 1.1}}}, "ground_state": {"method": "r²SCAN+rVV10", "program": "dft", "energy_above_hull_meV_per_atom": 87, "magnetic_order": "none"}, "notes_on_the_results": {"notes": ["Among the atoms of N, Vzz lies along 2 different directions.", "By Löwdin's projections, N's p orbital along the axis of Vzz holds 1.26 electrons, and the two across it 1.42 each on average. These counts move charge from anions to cations, so they compare only between sites with like neighbours, and to about 0.03 electron. In our tests an imbalance of under 0.2 electron followed the gradient poorly.", "Where the asymmetry is near 1, Vzz's sign and axis say little.", "The remaining notes are on the crystal's structure and ground state.", "Its volume ends 6% smaller than in the measured structure from which it began. The calculation leaves out thermal and zero-point expansion."]}, "run_times": {"this_property": ["r²SCAN+rVV10 single point with electric field gradients (52 atoms, 96 k-points): 14 s on 16 vCPUs (Intel Xeon).", "r²SCAN+rVV10 single point (52 atoms, 96 k-points): 32 s on 16 vCPUs (Intel Xeon).", "Together these used 12 vCPU-minutes."]}}